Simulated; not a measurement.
{"defect": "Al in place of Ti", "place": "in the electrode's outer plane at interface 1", "stack": "amorphous HfO₂ between TiN(111) electrodes with 5.2 more O per nm²", "series": ["The electrode's outermost Ti site at interface 1, in a stack of amorphous HfO₂ between TiN(111) electrodes with 5.2 more O per nm², by what takes it", "Al in place of Ti, in a stack of amorphous HfO₂ between TiN(111) electrodes with 5.2 more O per nm², by its depth"], "model": "The clean cell has 276 atoms and an area of 116 Å², with sides of 10.8 and 10.8 Å. It repeats the electrode and the oxide with no vacuum, so it's a shorted capacitor with two interfaces, whose outer planes of metal are 18.9 Å apart. The electrode is 7 atomic planes of rock-salt TiN(111), ending in Ti. It has r²SCAN's lattice. The oxide has 6 O atoms beyond its formula for each interface. So thin a glass lies partly in layers along the electrodes. The Ti-ended electrode has taken more than the further oxygen, and has left three or four neutral O vacancies through the film, so this oxide is reduced, and most of its inner sites lie near one. The learned potential PET-MAD melted the oxide and cooled it over 19 ps to its bulk's density, with springs that kept the electrode whole and the layers from mixing. r²SCAN took one such stack, tried 56 local disturbances on it (none of the last round lowered it by over 0.06 eV), and relaxed its atoms and period. It is one model, and a real interface has many structures. A barrier comes from a straight line through the oxide's inner potentials, extended towards the metal, though in a glass they can bend. ", "method": "Plane-wave PAW DFT, with waves that fade out about a cutoff of 510 eV and end at 561, a shifted 2×2×1 k-mesh and 0.2 eV of Gaussian smearing, extrapolated to none. The meta-GGA r²SCAN relaxed all the atoms. The screened hybrid HSE06, the meta-GGA LAK and the GGA PBEsol are single points on its structures. Each functional's last run had a search for lower electronic states, and a free spin unless a note says otherwise. A hybrid gives the oxide the widest gap of these, and is the least suited to the metal. The learned potential PET-MAD relaxed 11 starts at this site. r²SCAN relaxed 2 of the resulting forms. Before r²SCAN's lowest form was chosen, another learned potential relaxed 64 distortions of the best so far, and r²SCAN relaxed 1 of the new forms that it gave. The lattice is the clean stack's. Every formation energy includes r²SCAN's step to a 4×4×1 mesh, which is −0.04 eV. The oxide's band edges are its bulk's in the same functional, lined up by the potential at its inner atoms. A glass's lie in the tails of its bands. The cell is neutral, so any charge on the defect comes from the electrodes, whose Fermi level sets it. Every value is for this cell's 8.6 × 10¹³ defects per cm², with no correction to a lone defect. Inside the oxide that density favours smaller charges, lowers a positive defect's levels and raises a negative one's. No value has vibrations or temperature.", "known_errors": "Against 10 measured barriers for electrons, in stacks with stoichiometric interfaces, HSE06 was 1.34 eV off on average (42% of their size), mostly too low. That failed our check, as it did no better between like cases than predicting no change. Against 8 measured barriers for electrons, in stacks with oxidised interfaces, HSE06 was 0.80 eV off on average (25% of their size), mostly too low. That failed our check, as it did no better between like cases than predicting no change. A defect's shift of the barrier had the measured sign in 9 of 9 cases in HSE06, as a median over sites, though 7 of those medians were under 0.1 eV. No formation energy or size of a shift was checked. Where this model's barriers differ from a real gate's, a defect inside the oxide can take another charge there, and its energy differs by about its charge times that. In r²SCAN, doubling the cell's area (at one k-point) lowered the formation energies of charged defects inside the oxide by 0.07 to 0.21 eV in HfO₂ (four cases, averaging 3.5% of their mean size) and by 0.4 to 0.5 eV in SiO₂ (three, 23%). It moved two in amorphous Al₂O₃ by −0.1 and +0.7 eV, the second of which had rebuilt the small cell's glass, and two at an interface by up to 0.06 eV. A harder search, from other random starts, agreed within 0.02 eV in 22 of 23 sampled cases, and lowered one O vacancy in a glass by 1.4 eV (23%). Both used only PET-MAD. Further starts from another learned potential lowered 5 of 50 cases by over 0.1 eV, by a median of 0.4 eV (19%) and up to 4.8, and the method says whether this case had those. No search annealed, so a lower form can still be missed, above all in a glass.", "notes": ["In r²SCAN and PBEsol the oxide's inner atoms hold a little charge at the Fermi level, in the tails of the electrode's states or in states of their own.", "The clean oxide has filled states of its own in its gap, 0.7 and 1.3 eV under the Fermi level in r²SCAN.", "With a free spin HSE06 makes a false magnet of this electrode (0.12 μB on its average atom), so its values here have no spin."], "conventions": "A formation energy exchanges atoms with fcc Al and hcp Ti. A solid element has its r²SCAN structure and no spin, and a hybrid's energy for a metal is a doubtful zero. Edges and peaks count from the Fermi level, and the near atoms' places from the defect, with z rising through the oxide from interface 1 to 2. The barrier runs from the Fermi level to the oxide's conduction edge. The bands' shift fades towards a far electrode because the two are shorted. The barrier's shift follows that of the bands back to the nearer interface, and a positive one raises the electrode's effective work function.", "the_site_in_the_clean_stack_in_r²SCAN": [{"atom": "Ti104", "bonds_angstrom": ["N 2.04", "N 2.09", "N 2.10", "O 2.17", "O 2.17", "O 2.23"], "bader_charge": 1.79}], "formation_energy_eV": {"HSE06": 1.24, "LAK": 1.26, "r²SCAN": 1.31, "PBEsol": 1.44}, "electron_barrier_of_the_clean_interface_eV": {"HSE06": 0.58, "LAK": 0.39, "r²SCAN": 0.41, "PBEsol": 0.34}, "shift_of_that_barrier_eV": {"HSE06": -0.03, "LAK": -0.03, "r²SCAN": -0.03, "PBEsol": -0.02}, "agreement_of_the_functionals": {"formation_energy": "the same sign in all, with a spread of 0.20 eV, or 15% of its mean size", "shift_of_the_barrier": "within 0.02 eV of zero in some, with a spread of 0.01 eV"}, "relaxed_structure": {"r²SCAN": {"bonds_angstrom": {"Al277": {"O255": 1.92, "O180": 1.93, "O188": 1.97, "N76": 1.99, "N87": 2.12, "N88": 2.12}}, "largest_move_of_a_host_atom_angstrom": {"within 5 Å": 0.21, "beyond": 0.07}, "near_atoms_angstrom": {"Al277": [0.0, 0.0, 0.0], "O255": [-1.61, 0.43, 0.96], "O180": [1.07, 1.27, 0.99], "O188": [0.43, -1.64, 1.01], "N76": [1.49, -0.45, -1.24], "N87": [-1.29, -1.13, -1.24], "N88": [-0.51, 1.61, -1.28], "Ti93": [2.81, 0.73, -0.16], "Ti92": [2.02, -2.16, -0.22], "Ti105": [0.65, 2.92, -0.24], "Ti75": [1.12, 1.22, -2.51], "Ti74": [0.3, -1.66, -2.5], "Ti103": [-0.98, -2.85, -0.18], "Ti71": [-1.77, 0.48, -2.51], "Ti101": [-2.14, 2.25, -0.23], "Ti100": [-3.02, -0.75, -0.25], "Hf114": [-1.56, 0.3, 2.89]}}}, "other_minima_without_the_electronic_search": {"r²SCAN": [{"eV_higher": 0.53, "bonded_to": "three N, two O and one Hf"}]}, "electrons": {"HSE06": {"oxide_edges_nearest_the_defect_in_the_clean_stack_eV": {"valence": -4.97, "conduction": 0.58}, "bader_charges": {"Al277": 2.56, "O255": -1.48, "O180": -1.5, "O188": -1.5, "N76": -2.02, "N87": -1.97, "N88": -1.97}, "their_changes_from_the_clean_stack": {"O255": -0.08, "O180": -0.1, "O188": -0.09, "N76": -0.07, "N87": -0.04, "N88": -0.04}, "shift_of_the_oxide's_bands_eV_by_distance_from_that_interface": {"4 Å": -0.02, "7 Å": -0.03, "10 Å": -0.02, "12 Å": -0.01, "15 Å": -0.01}}, "LAK": {"oxide_edges_nearest_the_defect_in_the_clean_stack_eV": {"valence": -4.19, "conduction": 0.39}, "bader_charges": {"Al277": 2.57, "O255": -1.47, "O180": -1.5, "O188": -1.5, "N76": -2.04, "N87": -2.0, "N88": -2.0}, "their_changes_from_the_clean_stack": {"O255": -0.08, "O180": -0.1, "O188": -0.1, "N76": -0.06, "N87": -0.03, "N88": -0.04}, "spin_on_the_near_atoms_muB": 0.0, "shift_of_the_oxide's_bands_eV_by_distance_from_that_interface": {"4 Å": -0.02, "7 Å": -0.02, "10 Å": -0.01, "12 Å": -0.01, "15 Å": -0.01}}, "r²SCAN": {"oxide_edges_nearest_the_defect_in_the_clean_stack_eV": {"valence": -4.04, "conduction": 0.41}, "bader_charges": {"Al277": 2.57, "O255": -1.46, "O180": -1.48, "O188": -1.48, "N76": -1.99, "N87": -1.93, "N88": -1.94}, "their_changes_from_the_clean_stack": {"O255": -0.09, "O180": -0.11, "O188": -0.1, "N76": -0.08, "N87": -0.05, "N88": -0.05}, "spin_on_the_near_atoms_muB": 0.0, "shift_of_the_oxide's_bands_eV_by_distance_from_that_interface": {"4 Å": -0.02, "7 Å": -0.02, "10 Å": -0.01, "12 Å": -0.01, "15 Å": -0.01}}, "PBEsol": {"oxide_edges_nearest_the_defect_in_the_clean_stack_eV": {"valence": -3.56, "conduction": 0.34}, "bader_charges": {"Al277": 2.51, "O255": -1.41, "O180": -1.43, "O188": -1.43, "N76": -1.89, "N87": -1.84, "N88": -1.84}, "their_changes_from_the_clean_stack": {"O255": -0.09, "O180": -0.12, "O188": -0.11, "N76": -0.09, "N87": -0.06, "N88": -0.06}, "spin_on_the_near_atoms_muB": 0.0, "shift_of_the_oxide's_bands_eV_by_distance_from_that_interface": {"4 Å": -0.01, "7 Å": -0.02, "10 Å": -0.01, "12 Å": 0.0, "15 Å": 0.0}}}, "run_times": ["search of the defect's forms with the learned potential PET-MAD (276 atoms): 174 s on 16 vCPUs (AMD EPYC).", "relaxation with r²SCAN, 4 runs (276 atoms): 134 to 769 s each on 16 vCPUs (AMD EPYC).", "single point with r²SCAN, 4 runs (276 atoms): 274 to 1,326 s each on 32 vCPUs (AMD EPYC).", "relaxations with a learned potential, and not DFT (276 atoms): 14 s on one shared H100.", "single point with HSE06, 3 runs (276 atoms): 83 to 1,919 s each on one H200.", "single point with LAK, 2 runs (276 atoms): 884 to 1,093 s each on 32 vCPUs (AMD EPYC).", "single point with PBEsol, 2 runs (276 atoms): 412 to 681 s each on 32 vCPUs (AMD EPYC)."]}